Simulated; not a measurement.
{"formula": "Tl3VS4", "space_group": "I-43m", "property": "relaxed structure and ground state", "method": {"name": "revPBE+D3", "program": "dft", "in_general": "The crystal is relaxed with density functional theory in a plane-wave PAW code, using revPBE+D3, with spin. That is revPBE, a GGA functional, with the D3(BJ) correction for dispersion forces. DFT starts from a learned potential's guess (PET-MAD or PET-OMat) where that lies near the starting structure, and from the starting structure too where the guess goes far. A few collinear magnetic orders are tried wherever a moment survives, and the relaxation keeps the starting symmetry unless such an order lowers it. All this is at 0 K, for perfectly ordered crystals, without zero-point energy, spin–orbit coupling or a Hubbard U.", "caveats": ["Spin–orbit coupling, which is left out, may narrow this gap. In our tests on 202 insulators with thallium, pooled over methods from PBE and r²SCAN to hybrids and G₀W₀, it took 0.15 eV off the gap in the median, and up to 1.0."]}, "values": {"volume_Å3_per_atom": 26.13, "density_g_per_cm3": 6.29, "formation_energy_eV_per_atom": -0.601, "band_gap_eV": 1.88, "least_direct_gap_eV": 1.88, "magnetic_order": "none"}, "structure": {"cell": {"a": 7.477}, "sites": [["Tl", "6b", 0, 0.5, 0.5], ["V", "2a", 0, 0, 0], ["S", "8c", 0.167, 0.167, 0.167]], "relaxed_in": "revPBE+D3", "starting_structure": "a measured one from the Crystallography Open Database", "before_relaxation": {"space_group": "I-43m", "cell": {"a": 7.504}, "sites": [["Tl", "6b", 0, 0.5, 0.5], ["V", "2a", 0, 0, 0], ["S", "8c", 0.167, 0.167, 0.167]]}}, "measured": ["Measured at an unlisted temperature: a = 7.504 Å (Comptes Rendus Hebdomadaires des Seances de l'Academie des Sciences, Serie C, Sciences Chimiques 287, 47, 1978; COD 1530958). The relaxed volume is 1.1% smaller. In the measured cell, the relaxed fractional coordinates put every atom within 0.01 Å of its measured place."], "notes_on_the_results": {"notes": ["Relaxed Tl₃VS₄: space group I-43m, 8 atoms in the primitive cell, 26.13 Å³ per atom, 6.29 g/cm³", "Neighbours: Tl has 4 S at 3.05 Å, 4 Tl at 3.74 Å and 2 V at 3.74 Å. V has 4 S at 2.16 Å [VS₄ tetrahedron]. S has 1 V at 2.16 Å and 3 Tl at 3.05 Å.", "Formation energy: −0.601 eV per atom, from hcp Tl (space group P6_3/mmc), bcc V (space group Im-3m) and orthorhombic S₈ (space group Fddd).", "Magnetism: no moments survive from a start with parallel spins.", "Band gap (revPBE+D3): 1.88 eV, direct, at N. Spin–orbit coupling, which is left out, may narrow this gap. In our tests on 202 insulators with thallium, pooled over methods from PBE and r²SCAN to hybrids and G₀W₀, it took 0.15 eV off the gap in the median, and up to 1.0."]}, "run_times": {"this_calculation": ["revPBE+D3 single point (8 atoms, 4×4×4 k-mesh, spin-polarised): 7 s on 4 vCPUs (AMD EPYC).", "revPBE+D3 relaxation, 2 runs (8 atoms): 7 s (4×4×4 k-mesh, 5 steps) and 7 s (6×6×6 k-mesh, 3 steps) on 4 vCPUs (AMD EPYC).", "revPBE+D3 single point with band energies, 2 runs (8 atoms, 4×4×4 k-mesh): 5 s (bands at 32 k-points) and 5 s (bands at 16 k-points) on 4 vCPUs (AMD EPYC).", "s-dftd3, D3 dispersion energies at several volumes (8 atoms): 1 s on 4 vCPUs (AMD EPYC).", "Together these used 2.1 vCPU-minutes."]}}